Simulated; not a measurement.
{"formula": "TlNbWO6", "space_group": "Imma", "property": "Bader charges", "method": {"name": "r²SCAN, with Bader's analysis of the density", "program": "our DFT code", "known_error": "In our tests on over 100 crystals, our DFT code's and VASP's mean charges of an element differed by 0.01 e in the median, and by about 0.3 e at most, in perchlorates, where our DFT code's match a calculation with all the electrons."}, "notes": ["Sites are numbered by element in the order of the structure's list, and are given only where an element's atoms differ by 0.05 e or more.", "A Bader charge is not an oxidation state: in a salt it's usually smaller, and in an alloy it also counts how the atoms share the space.", "Our own script averages the atoms' charges, and gives any maximum of the density on a bond between two like atoms of a non-metal or metalloid to those atoms.", "The values leave out spin–orbit coupling.", "The remaining notes are on the crystal's structure and ground state.", "In a wide-gap oxide of Ti, V, Nb, Ta, Mo or W, the gap in r²SCAN is typically 0 to 15% below the measured edge of absorption, by our tests.", "With spin–orbit coupling a gap in r²SCAN is usually too narrow, so it needn't be nearer the real one than the gap without."], "caution": "The crystal's structure or ground state is in some doubt; see the notes after the results.", "structure": {"cell": {"a": 7.285, "b": 7.351, "c": 10.395}, "sites": [["Tl", "4e", 0, 0.25, 0.6651], ["Nb", "4a", 0, 0, 0], ["W", "4c", 0.25, 0.25, 0.25], ["O", "4e", 0, 0.25, 0.3071], ["O", "4e", 0, 0.25, 0.9333], ["O", "16j", 0.1892, 0.067, 0.1282]], "relaxed_in": "r²SCAN", "starting_structure": "a calculated one from the Materials Project"}, "values": {"mean_charges_e": {"Tl": 0.88, "Nb": 2.93, "W": 3.2, "O": -1.17}, "charges_of_unlike_sites_e": {"O1": -1.14, "O2": -1.2, "O3": -1.17}, "mean_basin_volumes_Å3": {"Tl": 33.8, "Nb": 8.8, "W": 8.5, "O": 14.6}}, "ground_state": {"method": "r²SCAN", "program": "our DFT code", "energy_above_hull_meV_per_atom": 24, "magnetic_order": "none"}, "notes_on_the_results": {"notes": ["The remaining notes are on the crystal's structure and ground state.", "The crystal's relaxation moved far from the starting structure.", "The crystal lies 24 meV per atom above another structure of this formula, one from our own calculations in space group Ima2."]}, "run_times": {"this_property": ["Our DFT code, r²SCAN single point with Bader charges (18 atoms, 5×5×5 k-mesh): 41 s on 4 vCPUs (Intel Xeon)."]}}